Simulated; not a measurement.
{"formula": "NbPt2", "space_group": "Immm", "property": "plasma frequency and Fermi velocity", "method": {"name": "r²SCAN", "program": "The DFT code and BoltzTraP2 26.3.1", "known_error": "In our tests on 28 metals, its plasma frequencies missed the measured ones by 13% in the median and were mostly too high, most of all in the magnets Fe and FeSn, at 1.7 and 2.6 times the measured."}, "notes": ["BoltzTraP2 interpolated the bands from 645 irreducible k-points. The sums over the Fermi surface are at 300 K, without spin–orbit coupling. The plasma frequency is Drude's, unscreened. All electrons are taken to have one mean free path λ, which isn't calculated. Correlations that make electrons heavier are left out."], "caution": "The crystal's structure or ground state is in some doubt; see the notes after the results.", "structure": {"cell": {"a": 2.808, "b": 3.969, "c": 8.519}, "sites": [["Nb", "2a", 0, 0, 0], ["Pt", "4i", 0, 0, 0.3356]], "relaxed_in": "r²SCAN", "starting_structure": "a measured one from the Crystallography Open Database"}, "values": {"plasma_frequency_eV": 6.33, "rms_fermi_velocity_1e5_m_per_s": 6.75, "resistivity_times_mean_free_path_1e-16_ohm_m2": 8.7, "lowest_plasma_frequency_eV": 3.78, "highest_plasma_frequency_eV": 8.42, "resistivity_times_mean_free_path_along_best_axis_1e-16_ohm_m2": 5.04, "resistivity_times_mean_free_path_along_worst_axis_1e-16_ohm_m2": 23.8}, "ground_state": {"method": "r²SCAN", "program": "dft", "energy_above_hull_meV_per_atom": 0, "magnetic_order": "none"}, "notes_on_the_results": {"notes": ["The plasma frequency is 8.42 eV along a, 5.92 along b and 3.78 along c, with a root mean square of 6.33.", "The resistivity times λ is 5.04 × 10⁻¹⁶ Ω m² along a, 9.59 along b and 23.8 along c, with a harmonic mean of 8.70.", "The remaining notes are on the crystal's structure and ground state.", "Learned potentials relaxed some other structures of this formula and put them higher, and DFT didn't calculate them, so one may still be lower."]}, "run_times": {"this_property": ["r²SCAN single point with band energies, 3 runs (3 atoms, 960 k-points): from 5 s (bands at 249 k-points) to 8 s (bands at 645 k-points) on 4 vCPUs (AMD EPYC), summing to 19 s.", "BoltzTraP2, band interpolation and Boltzmann transport, 2 runs (3 atoms, 4 bands): 11 s (645 irreducible k-points) and 12 s (249 irreducible k-points) on 4 vCPUs (AMD EPYC).", "Together these used 2.8 vCPU-minutes."]}}